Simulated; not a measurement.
{"formula": "MgSnP2O7", "space_group": "P-1", "property": "relaxed structure and formation energy", "method": {"name": "r²SCAN", "program": "dft", "known_error": "On oxides and halides in our tests, it missed measured formation enthalpies by 0.07 eV per atom and volumes by 1% on average. Its competing phases and elements may have used any of our builds. Put on one zero, their energies agreed within 0.13 meV per atom in nine of ten, but about one magnetic run in fifty ended in another state."}, "notes": ["The values with spin–orbit coupling rest on a further run, with no atom moved. All the others leave it out.", "The hull is built from a list of measured and predicted phases of these elements, in the same method. Most of those were relaxed by a learned potential and then loosely by DFT, which in a few left the potential's cell as it was.", "A label such as P1 counts that element's sites, in the structure's order.", "The gap in r²SCAN is typically 20 to 30% too narrow, by our tests."], "values": {"formation_energy_eV_per_atom": -2.35, "energy_above_hull_meV_per_atom": 67, "cohesive_energy_eV_per_atom": 5.23, "band_gap_eV": 4.08, "gap_is_direct": true, "least_direct_gap_eV": 4.08, "density_g_per_cm3": 3.79, "volume_Å3_per_atom": 12.63, "magnetic_order": "none", "formation_energy_with_spin_orbit_eV_per_atom": -2.347, "band_gap_with_spin_orbit_eV": 4.04, "least_direct_gap_with_spin_orbit_eV": 4.04, "dimensions_of_bonding": 3, "is_polar": false, "nearest_neighbours_Å": {"P–O": 1.51, "Mg–O": 1.97, "Sn–O": 2.19}, "neighbours": {"Mg": "5 O at 1.97 to 2.28 Å [distorted MgO₅ trigonal bipyramid]", "Sn": "5 O at 2.19 to 2.50 Å", "P1 and P2": "4 O at 1.51 to 1.63 Å", "O1 and O7": "1 P at 1.52 to 1.53 Å, 1 Mg at 2.06 to 2.28 Å and 1 Sn at 2.43 to 2.48 Å", "O2": "1 P at 1.53 Å and 2 Mg at 2.04 and 2.21 Å", "O3": "2 P at 1.59 and 1.63 Å (139° apart)", "O4": "1 P at 1.51 Å and 1 Mg at 1.97 Å", "O5": "1 P at 1.52 Å and 1 Sn at 2.19 Å (P–O–Sn 123°)", "O6": "1 P at 1.53 Å and 2 Sn at 2.29 and 2.50 Å"}, "shortest_distances_of_other_pairs_Å": {"Mg–Mg": 3.2, "Mg–Sn": 3.73}, "lowest_mixture_of_other_formulas": [{"formula": "Mg2P2O7", "space_group": "P2_1/c", "share_of_atoms": 0.5, "formation_energy_eV_per_atom": -2.772, "structure_is_from": "the Materials Project"}, {"formula": "Sn2P2O7", "space_group": "P-1", "share_of_atoms": 0.5, "formation_energy_eV_per_atom": -2.061, "structure_is_from": "the Materials Project"}], "energy_above_that_mixture_meV_per_atom": 67}, "structure": {"cell": {"a": 6.602, "b": 6.859, "c": 7.032, "alpha": 76.25, "beta": 64.01, "gamma": 82.27}, "sites": [["Mg", "2i", 0.1799, 0.1733, 0.3979], ["Sn", "2i", 0.383, 0.2878, 0.7761], ["P", "2i", 0.1521, 0.6463, 0.1912], ["P", "2i", 0.2842, 0.8139, 0.7167], ["O", "2i", 0.0876, 0.3315, 0.6399], ["O", "2i", 0.1106, 0.9188, 0.6328], ["O", "2i", 0.1333, 0.7136, 0.9604], ["O", "2i", 0.2467, 0.4332, 0.1937], ["O", "2i", 0.2978, 0.7959, 0.1969], ["O", "2i", 0.4148, 0.6494, 0.5914], ["O", "2i", 0.4548, 0.9454, 0.7155]], "relaxed_in": "r²SCAN", "before_relaxation": {"source": "a calculated one from the Materials Project", "space_group": "P-1", "cell": {"a": 6.726, "b": 7.048, "c": 7.128, "alpha": 75.46, "beta": 63.35, "gamma": 80.09}, "sites": [["Mg", "2i", 0.1844, 0.1714, 0.3987], ["Sn", "2i", 0.3748, 0.3042, 0.7744], ["P", "2i", 0.1489, 0.6364, 0.1977], ["P", "2i", 0.2868, 0.8184, 0.7226], ["O", "2i", 0.0902, 0.3353, 0.6327], ["O", "2i", 0.1158, 0.9232, 0.6339], ["O", "2i", 0.1281, 0.727, 0.9681], ["O", "2i", 0.2335, 0.4227, 0.1845], ["O", "2i", 0.2995, 0.7659, 0.2121], ["O", "2i", 0.4189, 0.6458, 0.608], ["O", "2i", 0.4558, 0.9435, 0.7202]]}}, "notes_on_the_results": {"notes": ["DFT reaches this structure both by itself and after a learned potential has taken the relaxation's first steps. No distortion of lower symmetry was looked for, except any that an order of spins or orbitals brings, so the crystal may be unstable against one.", "Through its 5 O, Mg shares an edge with 1 Mg, and corners with 2 Sn and 5 P. Through its 5 O, Sn shares an edge with 1 Sn, and corners with 2 Mg and 5 P. Through its 4 O, P1 shares corners with 2 Mg, 2 Sn and 1 P (P–O–P 139°). Through its 4 O, P2 shares corners with 3 Mg, 3 Sn and 1 P (P–O–P 139°).", "The formation energy is relative to hcp Mg, grey Sn, black P (measured enthalpies usually start from red P or else from white P, which lies higher) and O₂ molecules.", "Another structure of this formula, one from the Materials Project in space group P2_1/c, lies 30 meV per atom below the crystal. That structure has a formation energy of −2.380 eV per atom and 13.1 Å³ per atom, and is listed with 44 atoms in its primitive cell. On its own mesh of k-points, that structure's gap is 4.1 eV in r²SCAN.", "No moments survive from a start with parallel spins.", "The band gap is direct, at the zone-boundary point k = (0.5, 0.5, 0.5). Here k is in the reciprocal axes of the conventional cell."]}, "run_times": {"relaxation_and_ground_state": ["The learned potential PET-MAD, first guess at the structure, which DFT may not use (22 atoms): 17 s on 4 vCPUs (AMD EPYC).", "r²SCAN single point, 3 runs (22 atoms): from 9 s (36 k-points, spin-polarised) to 21 s (150 k-points) on 16 vCPUs (AMD EPYC), summing to 39 s.", "r²SCAN single point (22 atoms, 3×3×3 k-mesh): 16 s on 4 vCPUs (AMD EPYC).", "r²SCAN relaxation, 2 runs (22 atoms, 9 steps): 14 s (36 k-points) and 14 s (3×3×3 k-mesh) on 16 vCPUs (AMD EPYC).", "r²SCAN single point with band energies, 3 runs (22 atoms, 36 k-points): from 7 s (bands at 24 k-points) to 16 s (bands at 142 k-points) on 16 vCPUs (AMD EPYC), summing to 35 s.", "r²SCAN+SOC single point with band energies (22 atoms, 3×3×3 k-mesh, bands at 12 k-points): 13 s on 16 vCPUs (AMD EPYC).", "Together these used 33 vCPU-minutes."]}}